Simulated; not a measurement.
{"material": "amorphous TiZrO₄ on 4H-SiC", "family": "amorphous insulators on GaN and silicon carbide", "design": {"channel": "4H-SiC", "host": "Zr", "guest": "Ti", "share": 0.5, "nitrogen": 0}, "what": "one cell of amorphous TiZrO₄", "formula": "Ti17Zr17O68", "method": "Quenched from the melt with the learned potential PET-MAD, which also gave the vibrations, and relaxed with its cell in r²SCAN (our DFT code). The gap with vibrations is from one snapshot, so its difference from the gap at rest is noisy. A gap is at Γ. It passes over one filled level for every 20 anions, and up to as many empty ones that are spread over fewer than ten atoms. The optical permittivity is from r²SCAN in VASP.", "check_against_measurements": {"summary": "Barriers for holes were compared with 18 photoemission values from three groups, mostly of simple oxides on GaN. A change of insulator within one group's values was 0.63 eV off, against 1.03 eV for predicting no change, but among the metal oxides alone it was hardly better than predicting no change. Barriers for electrons failed the same check (1.6 eV off, no better than no change), and oxynitrides, the interface's own dipole and the other properties are unchecked.", "properties": {"barrier for holes": {"bar": "missed, with an error in a change of 0.63 eV, where 0.5 was allowed and predicting no change gives 1.03", "least_change_taken_as_resolved": "0.65 eV"}}, "failed": {"barrier for electrons": "an error in a change of 1.63 eV, against a bar of 0.50 and 1.60 for predicting no change"}}, "caveats": ["The hybrid's gaps of these glasses can miss those of real films by about 2 eV either way. Silica's is 9.9 eV against a measured 8.9 (Afanas'ev and Stesmans, 2000), and MgO's barriers on GaN are 2.3 eV for holes and 0.1 for electrons, against a measured 1.2 and 2.8 (Supardan and colleagues, 2019)."], "caution": "Some of these results are doubtful; see the notes after them.", "quench_ps": 13.8, "partly_crystallised": false, "density_g_cm3": 4.396, "optical_permittivity_zz": 4.543, "gap_ev": {"r2scan": 3.377, "hse06": 4.572, "dielectric_dependent_pbe0": 5.055, "dielectric_dependent_pbe0_with_vibrations": 5.098}, "cations": {"Ti": {"anions_around": 5.824, "median_bond_angstrom": 1.943}, "Zr": {"anions_around": 6.353, "median_bond_angstrom": 2.116}}, "largest_force_left_ev_angstrom": 0.026, "structure_from_learned_potential": {"lattice_angstrom": [[10.94, 0.0, 0.0], [0.0, 10.94, 0.0], [0.0, 0.0, 10.94]], "sites_fractional": [["O", 0.6856, 0.0093, 0.0974], ["O", 0.2844, 0.284, 0.978], ["O", 0.2198, 0.8018, 0.1837], ["O", 0.0295, 0.675, 0.1292], ["Zr", 0.6427, 0.0443, 0.5181], ["O", 0.6099, 0.1585, 0.9323], ["O", 0.8627, 0.5206, 0.223], ["O", 0.8502, 0.0376, 0.8356], ["O", 0.8361, 0.9271, 0.5182], ["Zr", 0.0252, 0.8502, 0.1908], ["Ti", 0.8613, 0.6246, 0.0969], ["Ti", 0.504, 0.008, 0.0093], ["O", 0.2881, 0.0174, 0.5915], ["O", 0.6137, 0.8278, 0.2777], ["Ti", 0.6992, 0.129, 0.7961], ["O", 0.5115, 0.4256, 0.762], ["O", 0.825, 0.2167, 0.1997], ["Ti", 0.118, 0.5486, 0.9142], ["Zr", 0.4566, 0.2775, 0.5894], ["O", 0.7619, 0.525, 0.7913], ["O", 0.3402, 0.7308, 0.4207], ["O", 0.1677, 0.4758, 0.0595], ["O", 0.0669, 0.618, 0.7531], ["O", 0.0123, 0.9583, 0.6713], ["Ti", 0.2002, 0.6232, 0.1427], ["O", 0.7449, 0.7549, 0.7176], ["Ti", 0.807, 0.3145, 0.5805], ["Zr", 0.4401, 0.7775, 0.2612], ["O", 0.713, 0.0498, 0.3445], ["O", 0.0457, 0.7975, 0.374], ["O", 0.2335, 0.5597, 0.5947], ["O", 0.4364, 0.8705, 0.0969], ["O", 0.3022, 0.2148, 0.4737], ["O", 0.5013, 0.1343, 0.1589], ["Zr", 0.2611, 0.8746, 0.006], ["Ti", 0.3501, 0.8766, 0.5357], ["O", 0.9546, 0.8287, 0.8371], ["Ti", 0.8466, 0.8963, 0.7082], ["Zr", 0.1683, 0.6675, 0.4529], ["Zr", 0.6707, 0.226, 0.1112], ["Zr", 0.8507, 0.6147, 0.6369], ["O", 0.6917, 0.976, 0.6972], ["Ti", 0.178, 0.1441, 0.5638], ["O", 0.1575, 0.5578, 0.2985], ["O", 0.3494, 0.0324, 0.9614], ["Zr", 0.5633, 0.8166, 0.7267], ["Zr", 0.3899, 0.1275, 0.3071], ["Ti", 0.2003, 0.2655, 0.1424], ["Zr", 0.6021, 0.5323, 0.4637], ["O", 0.9432, 0.5356, 0.9579], ["O", 0.7988, 0.2642, 0.757], ["O", 0.0691, 0.3118, 0.2367], ["O", 0.3863, 0.9495, 0.3563], ["O", 0.9537, 0.7605, 0.6066], ["O", 0.9004, 0.327, 0.4305], ["O", 0.1998, 0.6887, 0.9644], ["O", 0.9139, 0.4342, 0.6621], ["O", 0.5497, 0.9163, 0.8775], ["O", 0.8017, 0.1546, 0.536], ["O", 0.2311, 0.12, 0.2029], ["O", 0.5211, 0.1669, 0.4455], ["O", 0.0751, 0.1781, 0.9672], ["Zr", 0.992, 0.4493, 0.3253], ["Ti", 0.7388, 0.9219, 0.2211], ["O", 0.3334, 0.2664, 0.7423], ["Zr", 0.4605, 0.4561, 0.1886], ["O", 0.607, 0.3577, 0.2214], ["O", 0.515, 0.6593, 0.8311], ["O", 0.0874, 0.9427, 0.0395], ["O", 0.4384, 0.4512, 0.5316], ["O", 0.3706, 0.6238, 0.1506], ["O", 0.5609, 0.6463, 0.5949], ["O", 0.6564, 0.3641, 0.5422], ["O", 0.1245, 0.314, 0.5883], ["O", 0.492, 0.4286, 0.0051], ["O", 0.0674, 0.3892, 0.8233], ["O", 0.7032, 0.6213, 0.0398], ["O", 0.8436, 0.7944, 0.1518], ["O", 0.1836, 0.8915, 0.8289], ["O", 0.3776, 0.7717, 0.6763], ["Ti", 0.8638, 0.4068, 0.8566], ["Zr", 0.4048, 0.5793, 0.6793], ["O", 0.3341, 0.3307, 0.2305], ["O", 0.2889, 0.4988, 0.8296], ["O", 0.5835, 0.1647, 0.6721], ["O", 0.754, 0.3651, 0.9718], ["Ti", 0.1653, 0.2519, 0.8525], ["O", 0.7779, 0.5796, 0.4817], ["Ti", 0.0939, 0.4603, 0.64], ["Ti", 0.3884, 0.3723, 0.8687], ["Zr", 0.6186, 0.5337, 0.9094], ["Ti", 0.0887, 0.7906, 0.7327], ["O", 0.0574, 0.0761, 0.4607], ["O", 0.5269, 0.5888, 0.3085], ["O", 0.026, 0.5413, 0.497], ["O", 0.1693, 0.8178, 0.5702], ["Ti", 0.9987, 0.9099, 0.4996], ["O", 0.1277, 0.1328, 0.7441], ["O", 0.5219, 0.9053, 0.5577], ["Zr", 0.8799, 0.1441, 0.3539], ["Zr", 0.0328, 0.0158, 0.8685], ["O", 0.9191, 0.9824, 0.2687]]}, "structure_after_r2scan": {"lattice_angstrom": [[11.193, -0.231, 0.114], [-0.231, 11.015, -0.248], [0.114, -0.248, 10.589]], "sites_fractional": [["O", 0.6628, 0.9543, 0.0773], ["O", 0.2723, 0.2846, 0.9858], ["O", 0.2129, 0.8019, 0.184], ["O", 0.0216, 0.6856, 0.0903], ["Zr", 0.6649, 0.0282, 0.5126], ["O", 0.6184, 0.1487, 0.9384], ["O", 0.8699, 0.52, 0.2135], ["O", 0.8576, 0.0426, 0.8451], ["O", 0.8476, 0.93, 0.529], ["Zr", 0.0294, 0.8569, 0.1995], ["Ti", 0.8455, 0.6334, 0.1021], ["Ti", 0.5093, 0.0013, 0.006], ["O", 0.3142, 0.0169, 0.6137], ["O", 0.5975, 0.8197, 0.2942], ["Ti", 0.7137, 0.1216, 0.8004], ["O", 0.5123, 0.4152, 0.7582], ["O", 0.7971, 0.2151, 0.1806], ["Ti", 0.0665, 0.5849, 0.9281], ["Zr", 0.4899, 0.2691, 0.5818], ["O", 0.7457, 0.5183, 0.7716], ["O", 0.33, 0.7282, 0.4189], ["O", 0.1371, 0.486, 0.0395], ["O", 0.0647, 0.6266, 0.7539], ["O", 0.0179, 0.9648, 0.6826], ["Ti", 0.1987, 0.6312, 0.127], ["O", 0.7515, 0.7504, 0.7151], ["Ti", 0.8049, 0.3102, 0.5739], ["Zr", 0.4287, 0.7713, 0.2597], ["O", 0.7399, 0.0274, 0.3283], ["O", 0.0489, 0.7995, 0.3782], ["O", 0.2332, 0.5614, 0.5898], ["O", 0.4269, 0.8673, 0.0963], ["O", 0.333, 0.2101, 0.4744], ["O", 0.5126, 0.1405, 0.1635], ["Zr", 0.2609, 0.8868, 0.0065], ["Ti", 0.3572, 0.8736, 0.5469], ["O", 0.9586, 0.8367, 0.8484], ["Ti", 0.8534, 0.8951, 0.712], ["Zr", 0.1613, 0.6727, 0.4582], ["Zr", 0.6499, 0.2637, 0.1089], ["Zr", 0.8519, 0.6151, 0.6223], ["O", 0.7005, 0.9682, 0.7023], ["Ti", 0.2204, 0.1524, 0.5973], ["O", 0.1423, 0.5717, 0.2846], ["O", 0.356, 0.0388, 0.9739], ["Zr", 0.5691, 0.8022, 0.7159], ["Zr", 0.4, 0.1115, 0.3165], ["Ti", 0.1928, 0.2439, 0.1553], ["Zr", 0.603, 0.5223, 0.4402], ["O", 0.8997, 0.5591, 0.946], ["O", 0.8119, 0.2594, 0.7544], ["O", 0.0518, 0.2847, 0.2508], ["O", 0.3847, 0.9407, 0.3627], ["O", 0.9612, 0.7633, 0.6056], ["O", 0.8876, 0.3384, 0.4172], ["O", 0.2037, 0.6979, 0.9538], ["O", 0.9101, 0.4359, 0.6517], ["O", 0.5297, 0.9111, 0.8622], ["O", 0.8179, 0.1542, 0.5121], ["O", 0.2418, 0.1096, 0.2117], ["O", 0.5459, 0.1432, 0.4381], ["O", 0.0556, 0.1994, 0.0044], ["Zr", 0.9941, 0.4504, 0.3148], ["Ti", 0.7152, 0.8982, 0.2134], ["O", 0.3657, 0.2313, 0.7239], ["Zr", 0.4387, 0.4585, 0.1885], ["O", 0.5882, 0.3823, 0.2494], ["O", 0.5133, 0.6478, 0.827], ["O", 0.0906, 0.9565, 0.0512], ["O", 0.4464, 0.4376, 0.521], ["O", 0.3599, 0.6169, 0.1357], ["O", 0.559, 0.6365, 0.5823], ["O", 0.6624, 0.3649, 0.5331], ["O", 0.1429, 0.3198, 0.6008], ["O", 0.4943, 0.4085, 0.0076], ["O", 0.0343, 0.4114, 0.8319], ["O", 0.6899, 0.6248, 0.0505], ["O", 0.8488, 0.799, 0.1777], ["O", 0.1834, 0.9107, 0.8316], ["O", 0.3834, 0.7596, 0.6736], ["Ti", 0.849, 0.4135, 0.8411], ["Zr", 0.4046, 0.5648, 0.6697], ["O", 0.3058, 0.345, 0.2344], ["O", 0.2825, 0.4502, 0.8031], ["O", 0.6177, 0.1614, 0.6635], ["O", 0.7359, 0.376, 0.9649], ["Ti", 0.1326, 0.2906, 0.893], ["O", 0.7734, 0.5875, 0.465], ["Ti", 0.097, 0.4617, 0.6457], ["Ti", 0.3858, 0.3449, 0.8534], ["Zr", 0.6116, 0.5283, 0.906], ["Ti", 0.0891, 0.8007, 0.7369], ["O", 0.1085, 0.0755, 0.5009], ["O", 0.505, 0.5961, 0.3066], ["O", 0.027, 0.5367, 0.4935], ["O", 0.1772, 0.8256, 0.5772], ["Ti", 0.0115, 0.9296, 0.4981], ["O", 0.1337, 0.1615, 0.7789], ["O", 0.532, 0.8973, 0.5547], ["Zr", 0.8871, 0.1609, 0.325], ["Zr", 0.0369, 0.0272, 0.8805], ["O", 0.9787, 0.0049, 0.3099]]}, "notes_on_the_results": {"known_limit": "Against 12 measured cases on GaN and SiC, ten of this method's conduction edges were within about 0.8 eV, as often high as low. MgO's was about 3 eV too low, and that of an oxide of Al and Ti 1.5 eV too high. So a change in the barrier for electrons between insulators was no better than predicting none. "}, "run_times": ["r²SCAN and HSE06 on the channel's crystal in our DFT code (8 atoms): 8 s on 16 vCPUs (Intel Xeon).", "melt, quench and vibrations of the glass with PET-MAD, 6 runs (102 atoms): 2,194 to 2,391 s each on 4 vCPUs (AMD EPYC).", "r²SCAN relaxation of the glass in our DFT code, 6 runs (102 atoms): 197 to 499 s each on 16 vCPUs (AMD EPYC, Intel Xeon).", "levels of the glass in our DFT code, once with HSE06 and twice with dielectric-dependent PBE0, 6 runs (102 atoms): 235 to 351 s each on 16 vCPUs (AMD EPYC, Intel Xeon).", "melt and quench of the insulator on the channel with PET-MAD, 10 runs (276 atoms): 618 to 2,165 s each on 16 vCPUs (AMD EPYC, Intel Xeon).", "r²SCAN relaxation of the stack in our DFT code, 10 runs (372 atoms): 172 to 647 s each on 16 vCPUs (AMD EPYC, Intel Xeon)."]}